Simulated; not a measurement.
{"step": "Al(CH3)F* → Al(CH3)* + F*", "face": "RhAl(110)", "about": "Part of a network of reactions for the thermal atomic layer deposition of RhAl on itself. The slab was cut from the crystal at rev-vdW-DF2's lattice (a = 2.990 Å), and is 6.4 Å thick, with its lowest 50% of atoms held and Al and Rh outermost. In rev-vdW-DF2 it had the lowest surface energy of 8 endings of 5 low-index faces that aren't polar, each in its smallest cell, at chemical potentials midway between those of the film's equilibria with its two neighbouring solids. In rev-vdW-DF2's tests of this slab with Cl, CO and an adatom, a finer k-mesh than the energies' moved an energy of adsorption by up to 0.04 eV (2.3%), a wider cell (where the site was the same) by 0.009 eV (0.5%), and more held layers by 0.06 eV (3.7%), where the percentages are of those energies' mean size.", "method": "Plane-wave PAW DFT in our DFT code. rev-vdW-DF2 made the structures and vibrations, from starts that learned potentials proposed, and r²SCAN+rVV10, optB88-vdW and RPBE are single points on those structures. optB88-vdW is close kin to rev-vdW-DF2, so their agreement shows little, and RPBE has no dispersion, so it binds large fragments too weakly. A star marks what is adsorbed. Each fragment is alone in its cell on a clean face, where a film that grows is crowded and rough. Energies are electronic, with no zero-point energy unless they say so. The slab is Al32Rh32, with its lowest 32 atoms held, in a cell of 1.01 nm² by 25 Å, with a dipole correction. Its k-mesh is 2×2 shifted for structures and 3×3 for energies, which are extrapolated from a Gaussian smearing of 0.2 eV. Each energy had a search for lower electronic states. rev-vdW-DF2's also tested for a magnet, and the other methods have spin only where it found one. Wavenumbers are with the slab held still, so by the reduced mass the stretch of a bond to one of its atoms is too low, by up to about half where that atom is much the lighter. Reactants and products are each at their lowest found, and apart, from runs that aren't among those timed here. Atoms count as bonded within 1.22 times the sum of their covalent radii plus 0.1 Å, and hollows of different stacking aren't told apart.", "search": "The learned potential PET-MAD began 18 scans and 40 guesses with the bonds half made, and refined the lowest, which it also tried at 24 other places. Another learned potential climbed from 32 copies of the lowest tops. DFT tried 3 of the lowest paths, and a lower one may exist. Moves between sites and conformers are taken to be faster than the step. One calculator jumped between all these structures, which is the likely cause of any warning on its trajectory's energy.", "known_errors": ["Against 15 barriers of small molecules on Ru, Rh, Ir and NiAl, derived from measurements (three are those of functionals that match molecular beams, one of them RPBE), the mean absolute error was 0.41 eV (46% of the mean size) in rev-vdW-DF2, 0.50 (55%) in r²SCAN+rVV10, 0.35 (39%) in optB88-vdW and 0.16 (18%) in RPBE. On average rev-vdW-DF2 put the 7 from the gas 0.56 eV (77%) too low, the 5 splittings on the surface 0.29 eV (31%) too low and the 3 recombinations 0.28 eV (22%) too high. In rev-vdW-DF2, 29 differences between them of over 0.2 eV (0.87 on average) were 58% off, and 86% had the right sign. So rev-vdW-DF2 missed our pass mark (0.2 eV and 25%, with differences under 50% off and 85% right in sign). RPBE met it. Trends between faces are barely tested. No measured case had a halogen, a precursor or a large ligand, or was on Mo or a silicide.", "In all 26 whole reactions that were checked against tabulated enthalpies (of metal halides, carbonyls and RuO₄), all four methods put the way from the gaseous precursor to the film too far uphill, by a mean 1.6 to 1.9 eV a molecule (47% to 57% of the mean size). Their spread doesn't show this error, and how it's shared among the steps is unknown.", "A random 162 steps were searched again on PET-MAD alone, about three times as hard and from another seed. In rev-vdW-DF2 its top was over 0.1 eV lower (about 14% of a typical barrier) in 24, and that much higher in 11. Only 10 of the lower ones were converged saddles that lead to the products, and those were at most 0.5 eV lower.", "As a test of the program alone, VASP made r²SCAN+rVV10 single points on the same structures for 1099 steps of smaller fragments without spin. Its barriers differed from our DFT code's by a mean 0.004 eV (0.6% of their mean size), and by at most 0.03."], "outcome": "The top is a saddle that was converged on DFT's forces, with a negative curvature along its mode. DFT relaxations from its two sides gave the structures before and after it. Those could stop at 0.05 eV/Å, so either may be a shelf and no true minimum.", "top_above_the_reactants_eV": {"rev-vdW-DF2": 0.77, "r²SCAN+rVV10": 0.88, "optB88-vdW": 0.75, "RPBE": 0.7, "range": "0.18 eV, 23% of their mean size (0.13 eV without RPBE)"}, "reaction_energy_eV": {"rev-vdW-DF2": 0.69, "r²SCAN+rVV10": 0.7, "optB88-vdW": 0.69, "RPBE": 0.59, "range": "0.11 eV, 16% of their mean size (0.01 eV without RPBE)", "signs": "agree"}, "rates": {"about": "By transition-state theory, at kT/h over the highest in free energy of the top and the two sides, with no tunnelling, diffusion or count of equivalent paths. Where two fragments meet, a constant is per site, and is to be multiplied by both coverages. The adsorbate's atoms vibrate harmonically on a rigid slab, with imaginary modes and those under 50 cm⁻¹ raised to that, which understates the entropy of what is loosely bound.", "°C": [200, 300, 400], "forward": {"rev-vdW-DF2_zero_point_change_to_the_top_eV": -0.02, "rev-vdW-DF2_prefactor_over_the_top_at_300_°C_per_s": "1.4e+13", "log10_rate_constant_per_s": {"rev-vdW-DF2": [5.1, 6.6, 7.6], "r²SCAN+rVV10": [3.9, 5.6, 6.7], "optB88-vdW": [5.4, 6.8, 7.7], "RPBE": [5.9, 7.2, 8.1], "range": [2.0, 1.6, 1.4], "range_without_RPBE": [1.5, 1.2, 1.0]}}, "backward": {"rev-vdW-DF2_zero_point_change_to_the_top_eV": -0.01, "rev-vdW-DF2_prefactor_over_the_top_at_300_°C_per_s": "1.5e+12", "log10_rate_constant_per_s": {"rev-vdW-DF2": [11.3, 11.5, 11.6], "r²SCAN+rVV10": [10.3, 10.6, 10.8], "optB88-vdW": [11.6, 11.7, 11.8], "RPBE": [11.0, 11.2, 11.4], "range": [1.3, 1.1, 1.0], "range_without_RPBE": [1.3, 1.1, 1.0]}}}, "in_rev-vdW-DF2": {"apart": {"Al(CH3)F*": "Al to 2 Al and 2 Rh; F to 1 Al", "Al(CH3)*": "Al to 2 Al and 2 Rh", "F*": "F to 1 Al"}, "along_the_path": {"before": {"eV_against_the_top_on_the_structures_mesh": -0.77, "parting_Al1–F6_Å": 1.83, "bonded": "Al to 2 Al and 2 Rh; F to 1 Al"}, "top": {"eV_against_the_top_on_the_structures_mesh": 0.0, "parting_Al1–F6_Å": 2.57, "bonded": "Al to 2 Al and 2 Rh; F to 1 Al"}, "after": {"eV_against_the_top_on_the_structures_mesh": -0.12, "parting_Al1–F6_Å": 3.77, "bonded": "Al to 2 Al and 2 Rh; F to 1 Al"}}, "at_the_top": {"bonds_to_the_slab_Å": {"Al1–Rh(s)": [2.37, 2.78], "Al1–Al(s)": [2.85, 3.15], "F6–Al(s)": [1.75]}, "own_bonds_Å": {"Al1–C2": 1.94, "C2–H3": 1.1, "C2–H4": 1.1, "C2–H5": 1.1}, "bader_charge_e": 0.18, "bader_charges_e": {"Al1": 1.77, "C2": -0.74, "H3": 0.02, "H4": 0.01, "H5": 0.03, "F6": -0.91}, "work_function_eV": {"clean": 5.05, "with_it": 4.98}, "d_band_centre_of_the_bonded_atoms_when_clean_eV": -1.61, "largest_move_of_a_slab_atom_Å": 0.48, "wavenumbers_cm-1": "135i 8i 59 75 99 123 151 247 468 621 640 662 1167 1388 1394 2936 3012 3028", "structure_Å": "Al1 0.00 0.00 1.92; C2 0.02 0.27 3.84; H3 1.01 0.61 4.18; H4 -0.71 1.03 4.13; H5 -0.22 -0.67 4.36; F6 0.28 -2.54 2.14; Al(s) 1.87 -0.71 -0.12; Al(s) -1.70 1.80 -0.03; Rh(s) 0.90 1.70 -0.09; Rh(s) -0.81 -0.65 -0.21; Al(s) 0.09 -3.05 0.47"}}, "run_times": ["a search for a fragment's poses with the learned potential PET-MAD (70 atoms): 334 s on 16 vCPUs (Intel Xeon).", "a search for a step's saddles with the learned potential PET-MAD (70 atoms): 1,168 s on 16 vCPUs (Intel Xeon).", "rev-vdW-DF2 search for a saddle and its ends in our DFT code, with the learned potential PET-MAD choosing the steps, 2 runs (70 atoms): 252 to 889 s each on 16 vCPUs (AMD EPYC).", "rev-vdW-DF2 relaxation of a slab in our DFT code (64 atoms): 21 s on 16 vCPUs (AMD EPYC).", "rev-vdW-DF2 single point on a slab in our DFT code, with a search for lower electronic states, 3 runs (64 to 70 atoms): 12 to 499 s each on 16 vCPUs (AMD EPYC, Intel Xeon).", "r²SCAN+rVV10 single point on a slab in our DFT code, with a search for lower electronic states, 2 runs (64 to 70 atoms): 72 to 100 s each on 16 vCPUs (AMD EPYC).", "optB88-vdW single point on a slab in our DFT code, with a search for lower electronic states, 2 runs (64 to 70 atoms): 21 to 121 s each on 16 vCPUs (AMD EPYC, Intel Xeon).", "RPBE single point on a slab in our DFT code, with a search for lower electronic states, 2 runs (64 to 70 atoms): 18 to 75 s each on 16 vCPUs (AMD EPYC, Intel Xeon).", "searches for saddles and their ends with a learned potential, and not DFT (70 atoms): 40 s on one shared H100.", "rev-vdW-DF2 force constants of an adsorbate by finite differences in our DFT code (70 atoms): 1,225 s on 16 vCPUs (Intel Xeon)."]}